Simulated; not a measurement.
{"formula": "ZnSb2O6", "space_group": "P4_2/mnm", "property": "an insulator's quasiparticle gap, as photoemission measures it", "method": {"name": "a repeat of G₀W₀, starting from the crystal as relaxed in r²SCAN", "program": "VASP 6.6.1", "settings": {"start": "r²SCAN"}, "as_run": ["G₀W₀ was repeated only on a coarser k-mesh and with the smaller bases, with no estimate of the repeat's own error. The corrections for finer meshes and for the largest basis are our DFT code's in both results, and are unchecked."], "by_quantity": ["band gap, least direct gap: G₀W₀ from r²SCAN"], "the_first_calculation_in_general": "One step of many-body perturbation theory corrects a starting functional's band edges for screened exchange and correlation. Excitons, phonons and spin–orbit coupling, which usually lower absorption edges, are left out. Started from r²SCAN it averaged 0.1 eV above 24 simple solids' measured gaps, and started from HSE06 0.3, scattering by 0.2. From r²SCAN, shallow filled d levels left gaps too narrow, by 1.4 eV in CuCl and 0.5 in ZnO, probably partly because our basis is incomplete. Our DFT code calculates the quasiparticle levels. Our own scripts extrapolate them in plane waves and k-points, interpolate the corrections onto the crystal's denser bands, and for heavy atoms may estimate spin–orbit coupling from its effect in r²SCAN."}, "notes": ["VASP repeated G₀W₀ from r²SCAN on the ground state's structure, with its own PAW files, on 4 k-points. VASP also repeated the runs that extrapolate the basis, up to a cutoff of 165 eV in the screening, on a coarse mesh. The corrections for finer meshes and higher cutoffs are our DFT code's."], "caution": "Some of these results are doubtful; see the notes after them.", "structure": {"cell": {"a": 4.682, "c": 9.294}, "sites": [["Zn", "2a", 0, 0, 0], ["Sb", "4e", 0, 0, 0.3322], ["O", "4f", 0.3111, 0.3111, 0], ["O", "8j", 0.3007, 0.3007, 0.3267]], "relaxed_in": "r²SCAN", "starting_structure": "a measured one from the Crystallography Open Database"}, "values": {"band_gap_by_G₀W₀_from_r²SCAN_in_eV": 3.25, "least_direct_gap_by_G₀W₀_from_r²SCAN_in_eV": 3.25, "excess_of_the_least_direct_gap_over_the_band_gap_by_G₀W₀_from_r²SCAN_in_eV": 0}, "notes_on_the_results": {"notes": ["Band gap by G₀W₀: 3.25 eV with VASP's runs in place of those of our DFT code, against 3.24 from our DFT code alone.", "G₀W₀ was repeated only on a coarser k-mesh and with the smaller bases, with no estimate of the repeat's own error. The corrections for finer meshes and for the largest basis are our DFT code's in both results, and are unchecked."]}, "run_times": {"this_calculation": ["VASP, G₀W₀@r²SCAN quasiparticle energies with their ground state, 3 runs (18 atoms, 4 k-points): from 5.0 min (608 bands, 105 eV screening cutoff) to 12 min (1,088 bands, 165 eV screening cutoff) on 16 vCPUs, summing to 25 min."]}}